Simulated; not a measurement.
{"material": "amorphous SiO₂/largely crystalline HfO₂ with an oxide layer of 75% Pm and 25% Pb", "family": "dipole layers between amorphous silica and largely crystalline hafnia", "design": {"dopant": "Pm", "codopant": "Pb", "share": 25}, "added_cations_1e14_per_cm2": {"Pb": 1.81, "Pm": 5.44}, "method": "Learned potentials made this structure. NEP89 quenched the two films, and PET-MAD relaxed them, and then, with every mass set to 25 u, melted the middle of the stack at 5000 K, held it at 3200 K for 4.5 ps, cooled it to 1400 K in 9 ps and then to 100 K, and relaxed it. r²SCAN in our DFT code at 500 eV (PAW, Γ point, dipole correction) then relaxed it for up to 12 steps, towards 0.12 eV/Å. Atoms tagged 0 stayed where the potentials put them, and those tagged 2 moved as one body. The undoped stacks' and crystalline oxides' values were calculated beforehand in our DFT code, with the same PAW files. A threshold shift is the vacuum step of a blank, which is the same stack with a layer of HfO₂, less this stack's. The learned potential is poor for open 4f shells, so it melted La in place of Pm, and only the DFT relaxation tells the two apart. There Pm is trivalent, with its 4f electrons held in the core, so their levels are left out of the gap.", "check_against_measurements": "This method missed its check: for six elements, differences between mean shifts were 0.32 V off, where 0.25 was allowed and predicting no change gives 0.44. That supports a large change's direction, and not its size. The other quantities are unchecked. No measured shift was compared for Pb. No measured shift was compared for Pm.", "limits": "There is no silicon channel, gate metal or fixed charge, and the layer was put at the interface by hand. The potentials have no explicit long-range electrostatics. PET-MAD's energies favour large dipoles more than r²SCAN's do, so it probably exaggerates differences between layers. The slab's free faces can set its gap. The melt's height is fixed by an assumed volume for each oxide, which the added thickness mostly repeats.", "note": "This is one small glass. Its step scatters from glass to glass by 0.6 to 1.2 V, depending on the layer, so only the mean of many is a prediction. A state's shares are as our DFT code divides it among the atoms, and another division would give other shares.", "caution": "Some of these results are doubtful; see the notes after them.", "zero_of_the_shifts": "The blank only adds HfO₂ to HfO₂, which should shift nothing, yet its vacuum step lies 0.26 ± 0.05 V from that of the stack with no layer, for an unknown cause. So the zero of these shifts is unsure by about that much, and those from the blank were mostly more negative than the measured ones.", "threshold_shift_of_all_cells_V": {"mean": -0.621, "standard_error": 0.069, "cells": 128, "mean_from_the_stack_with_no_layer": -0.356}, "r2SCAN": {"vacuum_step_hafnia_less_silica_eV": -0.651, "slab_gap_eV": 3.678, "highest_filled_state_shares": {"Si": 0.0, "O": 0.85, "Hf": 0.02, "Pb": 0.1, "Pm": 0.02}, "lowest_empty_state_shares": {"Si": 0.01, "O": 0.4, "Hf": 0.08, "Pb": 0.4, "Pm": 0.11}, "threshold_shift_V": -0.597, "largest_force_left_eV_per_angstrom": 0.113, "dopants": {"Pb": {"effective_coordination_number": 4.01, "oxygen_bond_angstrom": 2.429, "share_of_its_oxygens_on_Si": 0.22, "share_of_its_oxygens_on_Hf": 0.78}, "Pm": {"effective_coordination_number": 5.61, "oxygen_bond_angstrom": 2.38, "share_of_its_oxygens_on_Si": 0.15, "share_of_its_oxygens_on_Hf": 0.85}}, "Si_O_Si_bridges": 46, "oxygens_on_one_Si": 4, "O_O_bonds": 0}, "structure_from_the_learned_potentials": {"cell_angstrom": [10.5, 10.5, 30.0], "elements": "Si O O O O O O Si O Si O O Si O Si Si O O O O O O O Si O Si Si Si O Si O O Si O Si O O O Si Si O O O O O O Si Si O O O O O O Si Si O O O O O Si Si O O O O Si O Si O Si Hf O O Hf O O Hf Hf Hf O O Hf O O Hf O O O O O O Hf Hf O O Hf O O O O O O O O Hf O O Hf O O Hf Hf O O Hf O O O O O O Hf O Hf O O O Hf O O O Hf Hf Hf Hf O O O O O Hf Hf O O O O Pb Pm Pm O Pm O O Pm O O O Pm O Pm Pb", "tags": "1110101010101110100110010101011000111110100101100001110011010011010000012111122211122211212122121112111211122212212212112221211112122121212122221111111111111111111", "positions_angstrom": [[7.099, 3.906, 12.116], [2.493, 7.763, 11.773], [3.222, 1.75, 14.973], [4.388, 4.452, 6.364], [0.213, 8.941, 11.911], [7.135, 4.186, 6.297], [1.124, 2.908, 9.881], [8.097, 5.47, 6.673], [5.639, 4.3, 12.543], [2.338, 1.19, 6.109], [6.354, 1.19, 10.112], [5.652, 2.505, 7.742], [5.57, 7.302, 9.901], [7.004, 6.566, 10.137], [9.769, 5.174, 12.868], [0.326, 8.301, 8.734], [8.148, 8.406, 11.999], [5.387, 7.601, 8.342], [7.51, 8.94, 7.275], [5.963, 7.778, 13.287], [3.75, 6.14, 13.108], [2.685, 3.723, 8.077], [7.8, 0.941, 7.866], [1.414, 3.669, 11.304], [9.202, 10.196, 5.72], [6.195, 1.16, 11.72], [0.176, 9.542, 6.051], [3.193, 6.325, 11.588], [9.549, 5.746, 5.972], [3.181, 1.362, 11.426], [9.782, 6.393, 11.779], [5.148, 8.707, 6.08], [6.307, 1.23, 8.514], [0.181, 9.492, 7.666], [1.695, 9.04, 11.235], [5.024, 6.282, 15.262], [9.572, 8.093, 9.746], [4.325, 6.436, 10.452], [7.345, 5.167, 9.396], [5.132, 10.328, 6.336], [7.224, 2.262, 12.302], [1.743, 5.409, 6.136], [5.978, 4.854, 8.578], [2.232, 5.078, 11.212], [0.517, 6.892, 7.944], [3.365, 1.694, 9.841], [4.589, 7.232, 14.042], [0.481, 6.482, 6.37], [0.49, 7.967, 5.584], [2.345, 2.781, 5.651], [3.814, 0.568, 5.791], [5.714, 8.646, 10.8], [1.584, 8.8, 9.636], [10.342, 5.605, 14.28], [2.765, 4.144, 6.506], [6.256, 7.944, 7.012], [7.633, 4.111, 10.57], [3.87, 8.573, 14.549], [8.501, 5.274, 8.248], [4.639, 1.425, 12.114], [6.557, 0.323, 5.674], [7.849, 10.387, 6.604], [6.593, 8.748, 12.165], [2.421, 10.44, 11.604], [1.267, 0.123, 5.479], [0.076, 3.939, 12.138], [5.297, 0.058, 7.962], [2.272, 2.344, 8.822], [1.971, 1.234, 7.692], [5.749, 4.013, 7.188], [7.004, 6.656, 6.393], [9.532, 7.934, 11.368], [10.067, 2.181, 24.086], [4.856, 0.732, 20.186], [7.377, 3.893, 20.844], [0.485, 5.662, 20.355], [2.138, 0.593, 20.856], [3.669, 3.93, 24.512], [2.227, 7.429, 22.99], [4.818, 5.678, 24.078], [3.212, 0.176, 19.156], [7.004, 9.169, 18.69], [4.425, 6.146, 19.315], [10.066, 5.68, 24.094], [6.067, 5.679, 22.494], [6.109, 0.428, 24.46], [0.727, 2.18, 20.275], [9.749, 7.31, 20.623], [8.918, 7.432, 24.521], [3.517, 8.155, 17.222], [8.921, 0.437, 24.52], [2.172, 1.844, 18.514], [8.919, 3.929, 24.516], [4.816, 9.176, 24.084], [0.34, 9.037, 20.372], [0.817, 9.174, 22.509], [9.612, 5.639, 18.658], [8.617, 3.845, 18.993], [6.587, 10.322, 12.531], [0.86, 3.932, 24.459], [9.7, 8.746, 18.58], [5.108, 3.689, 17.244], [7.524, 7.329, 16.959], [3.345, 9.177, 22.696], [10.109, 0.413, 20.172], [1.88, 7.385, 20.849], [2.961, 7.478, 19.028], [8.596, 2.182, 22.697], [0.861, 0.43, 24.459], [7.482, 7.431, 22.987], [0.979, 10.486, 16.485], [3.669, 7.428, 24.511], [10.068, 9.18, 24.096], [5.923, 5.456, 20.397], [8.596, 9.183, 22.71], [3.341, 5.679, 22.695], [5.957, 1.889, 16.967], [0.824, 2.179, 22.503], [4.886, 3.703, 20.306], [7.294, 0.446, 20.931], [0.815, 5.683, 22.507], [3.348, 2.178, 22.702], [6.11, 3.935, 24.459], [6.181, 2.168, 20.46], [3.67, 0.427, 24.515], [6.065, 9.391, 20.403], [10.117, 2.491, 18.525], [1.776, 9.223, 18.966], [1.954, 3.924, 20.743], [7.484, 0.432, 22.992], [1.677, 5.902, 18.642], [8.594, 5.682, 22.706], [6.109, 7.425, 24.455], [8.271, 7.366, 18.879], [7.48, 3.932, 22.987], [1.786, 1.832, 16.276], [4.816, 2.179, 24.091], [4.562, 0.52, 17.464], [6.07, 2.185, 22.508], [6.956, 7.422, 20.682], [0.86, 7.431, 24.468], [6.07, 9.175, 22.502], [2.231, 3.928, 22.986], [2.233, 0.428, 22.988], [7.322, 0.467, 16.331], [4.259, 8.878, 19.772], [2.379, 2.612, 12.127], [7.16, 2.198, 18.65], [1.852, 8.536, 15.75], [9.262, 0.35, 17.86], [5.695, 8.906, 16.635], [8.492, 3.861, 16.871], [6.748, 5.218, 16.357], [9.957, 3.885, 20.574], [8.249, 4.559, 13.099], [3.259, 4.075, 18.619], [2.284, 3.884, 16.448], [7.103, 5.422, 18.799], [0.103, 2.558, 15.565], [4.172, 3.642, 14.343], [6.284, 2.796, 15.149], [0.162, 4.768, 16.399], [8.414, 1.937, 14.675]]}, "structure_after_r2SCAN": {"cell_angstrom": [10.5, 10.5, 30.0], "elements": "Si O O O O O O Si O Si O O Si O Si Si O O O O O O O Si O Si Si Si O Si O O Si O Si O O O Si Si O O O O O O Si Si O O O O O O Si Si O O O O O Si Si O O O O Si O Si O Si Hf O O Hf O O Hf Hf Hf O O Hf O O Hf O O O O O O Hf Hf O O Hf O O O O O O O O Hf O O Hf O O Hf Hf O O Hf O O O O O O Hf O Hf O O O Hf O O O Hf Hf Hf Hf O O O O O Hf Hf O O O O Pb Pm Pm O Pm O O Pm O O O Pm O Pm Pb", "tags": "1110101010101110100110010101011000111110100101100001110011010011010000012111122211122211212122121112111211122212212212112221211112122121212122221111111111111111111", "positions_angstrom": [[7.187, 3.857, 12.094], [2.567, 7.726, 11.78], [3.657, 1.549, 14.903], [4.388, 4.452, 6.364], [0.302, 8.946, 11.89], [7.135, 4.186, 6.297], [1.121, 2.897, 9.863], [8.097, 5.47, 6.673], [5.721, 4.25, 12.478], [2.338, 1.19, 6.109], [6.371, 1.138, 10.106], [5.652, 2.505, 7.742], [5.593, 7.299, 9.898], [7.03, 6.569, 10.124], [9.822, 5.196, 12.833], [0.326, 8.301, 8.734], [8.228, 8.585, 11.937], [5.387, 7.601, 8.342], [7.51, 8.94, 7.275], [6.194, 7.582, 13.144], [3.842, 6.046, 13.096], [2.685, 3.723, 8.077], [7.8, 0.941, 7.866], [1.442, 3.652, 11.284], [9.202, 10.196, 5.72], [6.233, 1.147, 11.723], [0.176, 9.542, 6.051], [3.252, 6.275, 11.596], [9.549, 5.746, 5.972], [3.227, 1.365, 11.412], [9.767, 6.447, 11.791], [5.148, 8.707, 6.08], [6.307, 1.23, 8.514], [0.181, 9.492, 7.666], [1.784, 9.005, 11.215], [5.396, 5.956, 15.08], [9.582, 8.118, 9.74], [4.37, 6.41, 10.448], [7.353, 5.161, 9.399], [5.132, 10.328, 6.336], [7.333, 2.215, 12.221], [1.743, 5.409, 6.136], [5.978, 4.854, 8.578], [2.274, 5.052, 11.185], [0.517, 6.892, 7.944], [3.384, 1.71, 9.823], [4.873, 7.002, 13.973], [0.481, 6.482, 6.37], [0.49, 7.967, 5.584], [2.345, 2.781, 5.651], [3.814, 0.568, 5.791], [5.744, 8.656, 10.769], [1.618, 8.748, 9.619], [10.482, 5.582, 14.219], [2.765, 4.144, 6.506], [6.256, 7.944, 7.012], [7.703, 4.107, 10.547], [4.254, 8.369, 14.528], [8.501, 5.274, 8.248], [4.687, 1.5, 12.081], [6.557, 0.323, 5.674], [7.849, 10.387, 6.604], [6.645, 8.745, 12.117], [2.528, 10.404, 11.562], [1.267, 0.123, 5.479], [0.079, 3.96, 12.061], [5.297, 0.058, 7.962], [2.272, 2.344, 8.822], [1.971, 1.234, 7.692], [5.749, 4.013, 7.188], [7.004, 6.656, 6.393], [9.582, 7.989, 11.362], [10.663, 1.938, 23.737], [5.444, 0.491, 19.839], [7.97, 3.647, 20.489], [1.056, 5.436, 20.007], [2.704, 0.312, 20.5], [4.265, 3.687, 24.163], [2.822, 7.186, 22.642], [5.413, 5.435, 23.73], [3.813, -0.095, 18.816], [7.561, 8.983, 18.332], [5.016, 5.874, 18.976], [10.661, 5.437, 23.745], [6.663, 5.436, 22.145], [6.705, 0.185, 24.111], [1.325, 1.93, 19.91], [10.322, 7.07, 20.259], [9.513, 7.189, 24.172], [4.21, 8.095, 17.087], [9.516, 0.194, 24.172], [2.803, 1.654, 18.245], [9.514, 3.686, 24.167], [5.411, 8.933, 23.735], [0.911, 8.81, 20.012], [1.412, 8.931, 22.16], [10.189, 5.41, 18.255], [9.195, 3.604, 18.618], [6.506, 10.292, 12.569], [1.456, 3.689, 24.11], [10.236, 8.523, 18.228], [5.607, 3.489, 17.015], [7.944, 7.101, 16.632], [3.94, 8.934, 22.348], [10.672, 0.188, 19.836], [2.444, 7.162, 20.522], [3.587, 7.234, 18.779], [9.192, 1.939, 22.348], [1.456, 0.188, 24.11], [8.078, 7.188, 22.638], [1.259, 10.412, 16.293], [4.264, 7.186, 24.162], [10.663, 8.937, 23.747], [6.514, 5.19, 20.056], [9.191, 8.94, 22.361], [3.937, 5.436, 22.346], [6.487, 1.688, 16.646], [1.419, 1.936, 22.154], [5.461, 3.459, 19.963], [7.88, 0.212, 20.581], [1.411, 5.44, 22.158], [3.943, 1.935, 22.353], [6.705, 3.692, 24.11], [6.756, 1.932, 20.121], [4.265, 0.184, 24.166], [6.637, 9.164, 20.073], [10.711, 2.241, 18.112], [2.33, 8.964, 18.581], [2.538, 3.686, 20.395], [8.079, 0.189, 22.644], [2.277, 5.688, 18.333], [9.19, 5.439, 22.357], [6.704, 7.182, 24.106], [8.798, 7.152, 18.501], [8.076, 3.689, 22.638], [2.166, 1.728, 16.092], [5.411, 1.936, 23.742], [5.182, 0.256, 17.162], [6.665, 1.942, 22.16], [7.537, 7.186, 20.303], [1.455, 7.188, 24.12], [6.666, 8.932, 22.153], [2.827, 3.685, 22.637], [2.828, 0.185, 22.639], [7.894, 0.323, 16.026], [4.778, 8.638, 19.652], [2.361, 2.567, 12.113], [7.751, 1.976, 18.307], [2.284, 8.416, 15.824], [9.695, 0.121, 17.632], [6.267, 8.753, 16.309], [9.012, 3.657, 16.474], [7.211, 4.991, 16.115], [10.541, 3.646, 20.178], [8.315, 4.556, 13.09], [3.796, 3.884, 18.359], [2.779, 3.777, 16.221], [7.684, 5.166, 18.445], [0.641, 2.563, 15.163], [4.543, 3.522, 14.385], [6.687, 2.691, 14.899], [0.654, 4.648, 16.127], [8.987, 1.936, 14.445]]}, "notes_on_the_results": {"known_limit": "Where our DFT code holds a lanthanide's 4f shell in the core, it uses pslibrary's PAW files with an added f projector. That projector was set by agreement with VASP, so a repeat in VASP isn't wholly independent. "}, "run_times": ["melt and quench of 2 cells with the learned potential PET-MAD, 64 runs (163 atoms): 2,333 to 4,987 s each on 4 vCPUs (AMD EPYC, Intel Xeon).", "r²SCAN relaxation in our DFT code, 128 runs (163 atoms): 156 to 1,598 s each on 16 vCPUs (AMD EPYC, Intel Xeon).", "HSE06 single point in our DFT code, 4 runs (163 atoms): 1,265 to 1,348 s each on 16 vCPUs (AMD EPYC, Intel Xeon)."]}